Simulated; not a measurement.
{"formula": "Rh3CuGa4", "space_group": "I4/mmm", "property": "electric field gradients and quadrupole couplings", "method": {"name": "r²SCAN", "program": "dft", "known_error": "In our tests on 74 crystals, 83 quadrupole couplings of various elements lay typically 10% from the measured ones, and within 25% four times in five, though small ones can be far off."}, "notes": ["The gradients are for atoms at rest. Vzz is the tensor's principal value of largest size. A coupling is the size of eQVzz/h, for the isotope's tabulated quadrupole moment Q (Stone, IAEA, INDC(NDS)-0833, 2021). A site's number counts its element's sites in the structure's order."], "caution": "Some of these results are doubtful; see the notes after them.", "structure": {"cell": {"a": 4.039, "c": 13.338}, "sites": [["Rh", "2a", 0, 0, 0], ["Rh", "4e", 0, 0, 0.2392], ["Cu", "2b", 0, 0, 0.5], ["Ga", "8g", 0, 0.5, 0.1264]], "relaxed_in": "r²SCAN", "starting_structure": "a calculated one from the Alexandria database"}, "values": {"sites": {"Rh1": {"Vzz_1e21_V_per_m2": -3.89, "asymmetry": 0.0}, "Rh2": {"Vzz_1e21_V_per_m2": 2.64, "asymmetry": 0.0}, "Cu": {"Vzz_1e21_V_per_m2": 4.12, "asymmetry": 0.0, "Vzz_axis": "along c", "isotope": "63Cu", "quadrupole_coupling_size_MHz": 21.9, "highest_NQR_line_MHz": 11.0}, "Ga": {"Vzz_1e21_V_per_m2": 5.85, "asymmetry": 0.16, "isotope": "69Ga", "quadrupole_coupling_size_MHz": 24.2, "highest_NQR_line_MHz": 12.1}}}, "ground_state": {"method": "r²SCAN", "program": "dft", "energy_above_hull_meV_per_atom": 63, "magnetic_order": "none"}, "notes_on_the_results": {"notes": ["By Löwdin's projections, Cu's d orbitals hold 9.73 electrons, and dxy + dx²−y² − (dxz + dyz)/2 − dz² is 0.00, with z along the axis of Vzz. These counts move charge from anions to cations, so they compare only between sites with like neighbours, and to about 0.03 electron. A positive imbalance makes Vzz more positive, but uneven p orbitals, which aren't counted, often outweigh it.", "At Rh1, Rh2 and Ga, a coarser mesh of k-points may change the gradient by up to a quarter, or by 0.04 × 10²¹ V/m² where it is small."]}, "run_times": {"this_property": ["r²SCAN single point with electric field gradients (8 atoms, 3,888 k-points): 14 s on 16 vCPUs (AMD EPYC).", "r²SCAN single point with electric field gradients (8 atoms, 1,728 k-points): 21 s on 4 vCPUs (AMD EPYC).", "r²SCAN single point (8 atoms, 800 k-points): 15 s on 4 vCPUs (AMD EPYC).", "Together these used 6.1 vCPU-minutes."]}}